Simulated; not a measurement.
{"reaction": "Al(OiPr)3 + HF → AlF(OiPr)2 + iPrOH", "what": "Exchange of OiPr in triisopropoxoaluminium with HF, in the gas", "ligands": {"OiPr": "isopropoxo"}, "about": "Each species is calculated as one uncharged molecule in vacuum, in its lowest form found, whatever its form in a real solid, liquid or vapour. Molecules are chosen to fill series, and some have never been made.", "series": ["Exchange of OiPr in M(OiPr)3 with HF, in the gas", "Exchange of X in AlX3 with HF, in the gas", "Exchange of OiPr in Al(OiPr)3 with a co-reactant, in the gas"], "method": {"program": "The DFT code, in Gaussian basis sets, with all electrons and scalar relativity (X2C).", "structures": "Shapes, conformers and spins were searched with the learned potential OrbMol-v2. The lowest few of each spin were then relaxed in PBE0-D3(BJ), which also gave the harmonic vibrations. That used x2c-TZVPPall on C and H, and the energies' basis on other atoms.", "energies": "Single points on those structures, each with a search for lower electronic states, in x2c-TZVPPall (quadruple zeta from K on) with added diffuse functions, and with no counterpoise correction. Open shells are unrestricted, and so is a singlet where that lowers it. Each species has the spin that is lowest in ωB97M-V, which is the main method. ωB97M(2) is a double hybrid.", "CCSD(T)": "On restricted Hartree–Fock orbitals, in x2c-TZVPPall, plus MP2's change on going to x2c-QZVPPall with added diffuse functions. Hf to Hg instead have cc-pwCVTZ-PP and cc-pwCVQZ-PP, with core potentials. The valence is correlated, with any shells just under it, and the rest is frozen. It isn't extrapolated to a complete basis.", "thermal_terms": "An ideal gas at 1 bar, of rigid rotors with PBE0-D3(BJ)'s unscaled harmonic vibrations. The entropy of modes under about 100 cm⁻¹ is damped by Grimme's formula. Only one conformer counts, so entropies and free energies of floppy molecules are rough. All the methods share these terms, and the spin–orbit shift.", "charges_and_bond_orders": "Intrinsic charges and spin populations come from the DFT code's own form of intrinsic atomic orbitals, and bond orders are Wiberg–Mayer indices in similar orbitals.", "spin_orbit_coupling": "Only degenerate radicals' first-order lowering is counted, from their PBE0 orbitals, or for a free atom from the DFT code's built-in PBE atom."}, "check_against_measurements": "This reaction counts as unchecked, as the check had too few cases like it. On 30 measured exchange enthalpies (nearly all the mean, per ligand, of replacing all of a centre's halides, methyls or hydrides with HF or water), ωB97M-V is off by a mean of 5 kJ/mol (11%), and passes the marks that were set beforehand.", "check_of_the_search": "Of 139 random reactions that were searched again, with 2.5 times the effort and other random starts, 0 of 263 species and 2 of 32 saddles came out over 4 kJ/mol lower. The largest fall in a barrier was 41 kJ/mol (13%). The reaction enthalpies moved by a mean of 0.1 kJ/mol (0.04%). That leaves out 1 whose repeat hadn't ended.", "products_less_reactants": {"enthalpy_at_298_K_kJ_per_mol": {"ωB97M-V": -42.2, "PBE0-D3(BJ)": -41.7, "r²SCAN-D4": -45.2, "ωB97M(2)": -42.6, "CCSD(T)": -42.7}, "agreement": "The 5 values agree on its sign. They span 4 kJ/mol, or 8% of ωB97M-V's.", "its_parts_kJ_per_mol": {"ωB97M-V electronic energy": -44.9, "spin–orbit shift": 0.0, "PBE0-D3(BJ) zero-point energy": 6.7, "heating to 298 K": -4.0}, "PBE0-D3(BJ)_entropy_at_298_K_J_per_mol_K": 54, "ωB97M-V_Gibbs_energy_at_1_bar_kJ_per_mol": {"298 K": -58, "500 K": -72, "700 K": -85}, "D3(BJ)_dispersion's_part_of_PBE0's_value_kJ_per_mol": 9.9}, "barrier": {"path": "One step, in the reactant's spin, in which one molecule of the co-reactant binds to the centre, and passes a hydrogen to the leaving ligand's donor atom. No other mechanism was searched, and one may be faster. Any complex of the two reactants isn't calculated here. Where a Lewis acid meets a base such as NH3 or H2O, the barrier from their complex can be higher by 100 kJ/mol or more.", "no_result": "In 32 tries the learned potential OrbMol-v2 found no saddle point that joins these reactants and products. That doesn't show that there is none."}, "species": [{"species": "Al(OiPr)3", "name": "triisopropoxoaluminium", "formula": "C9H21AlO3", "spin": "singlet", "starts_relaxed": {"by the learned potential": 52, "by DFT, until clearly higher": 2}, "in_PBE0-D3(BJ)": {"bonds_to_the_centre": [{"ligand": "OiPr", "count": 3, "distances_Å": {"Al–O": 1.684}, "bond_order": 0.8, "relaxed_force_constant_N_per_m": 405, "ligand's_intrinsic_charge_e": -0.47}], "angles_degrees": {"O–Al–O": [120]}, "centre's_charge_e": {"intrinsic": 1.41, "Bader": 2.52}, "dipole_moment_D": 0.01, "highest_filled_level_eV": -7.8, "orbital_gap_eV": 7.45, "zero_point_energy_kJ_per_mol": 777.9, "entropy_at_298_K_J_per_mol_K": 552, "strongest_harmonic_infrared_bands_[cm⁻¹,km/mol]": [[1054, 268], [1210, 862], [3016, 128], [3121, 163], [3128, 150]], "atoms_Å": "Al 0.000 0.000 0.000; C 1.163 -3.183 -0.025; C 0.601 -2.482 -1.246; C 1.699 -1.982 -2.166; O -0.249 -1.423 -0.865; H 1.763 -4.049 -0.311; H 1.800 -2.498 0.543; H 0.355 -3.527 0.623; H -0.022 -3.193 -1.802; H 2.344 -1.278 -1.632; H 2.317 -2.808 -2.523; H 1.270 -1.475 -3.032; C 1.911 2.748 0.553; C 2.046 1.453 1.333; C 1.374 1.539 2.690; O 1.533 0.370 0.591; H 0.855 2.984 0.397; H 2.397 2.658 -0.420; H 2.372 3.579 1.090; H 3.113 1.246 1.484; H 0.309 1.756 2.568; H 1.479 0.595 3.227; H 1.817 2.331 3.298; C -2.811 1.042 -1.588; C -2.649 1.025 -0.079; C -3.339 -0.171 0.549; O -1.284 1.054 0.275; H -3.865 1.093 -1.868; H -2.385 0.133 -2.022; H -2.300 1.907 -2.015; H -3.093 1.940 0.330; H -4.411 -0.160 0.339; H -3.202 -0.165 1.632; H -2.921 -1.099 0.148"}}, {"species": "HF", "name": "hydrogen fluoride", "formula": "HF", "smiles": "F", "spin": "singlet"}, {"species": "AlF(OiPr)2", "name": "fluorodiisopropoxoaluminium", "formula": "C6H14AlFO2", "spin": "singlet", "starts_relaxed": {"by the learned potential": 48, "by DFT, until clearly higher": 3}, "in_PBE0-D3(BJ)": {"bonds_to_the_centre": [{"ligand": "F", "count": 1, "distances_Å": {"Al–F": 1.646}, "bond_order": 0.65, "relaxed_force_constant_N_per_m": 460, "ligand's_intrinsic_charge_e": -0.6}, {"ligand": "OiPr", "count": 2, "distances_Å": {"Al–O": 1.677}, "bond_order": 0.8, "relaxed_force_constant_N_per_m": 413, "ligand's_intrinsic_charge_e": -0.47}], "angles_degrees": {"F–Al–O": [118, 121], "O–Al–O": [122]}, "centre's_charge_e": {"intrinsic": 1.53, "Bader": 2.53}, "dipole_moment_D": 2.16, "highest_filled_level_eV": -8.08, "orbital_gap_eV": 7.46, "zero_point_energy_kJ_per_mol": 525.5, "entropy_at_298_K_J_per_mol_K": 476, "strongest_harmonic_infrared_bands_[cm⁻¹,km/mol]": [[894, 106], [1061, 143], [1211, 468], [1222, 98], [3121, 107]], "atoms_Å": "Al 0.000 0.000 0.000; F -0.463 -0.231 -1.562; C -2.531 -2.134 0.784; C -1.088 -2.345 1.200; C -0.390 -3.373 0.331; O -0.384 -1.122 1.186; H -3.102 -3.060 0.869; H -3.004 -1.381 1.417; H -2.581 -1.799 -0.256; H -1.071 -2.695 2.239; H -0.406 -3.058 -0.717; H -0.885 -4.343 0.400; H 0.648 -3.496 0.644; C 2.467 0.960 2.095; C 1.413 1.903 1.548; C 0.322 2.183 2.563; O 0.862 1.389 0.354; H 2.952 1.384 2.977; H 3.234 0.767 1.343; H 2.009 0.009 2.382; H 1.895 2.850 1.278; H -0.169 1.251 2.856; H 0.734 2.649 3.461; H -0.427 2.856 2.141"}}, {"species": "iPrOH", "name": "isopropanol", "formula": "C3H8O", "smiles": "CC(C)O", "spin": "singlet"}], "run_times": ["search over shapes, conformers and spins, with the learned potential OrbMol-v2, 4 runs (2 to 34 atoms): 10 to 486 s each on 4 vCPUs (AMD EPYC).", "PBE0-D3(BJ) relaxations and vibrations, in the DFT code (34 atoms): 280 s on 16 vCPUs (AMD EPYC).", "single points in four functionals, with PBE0's charges and bond orders, in the DFT code (34 atoms): 145 s on 16 vCPUs (AMD EPYC).", "PBE0-D3(BJ) relaxations and vibrations, in the DFT code, 2 runs (2 to 12 atoms): 4 to 21 s each on 4 vCPUs (AMD EPYC).", "single points in four functionals, with PBE0's charges and bond orders, in the DFT code, 2 runs (2 to 12 atoms): 9 to 40 s each on 4 vCPUs (AMD EPYC).", "PBE0-D3(BJ) relaxations and vibrations, in the DFT code (24 atoms): 250 s on 8 vCPUs (AMD EPYC).", "single points in four functionals, with PBE0's charges and bond orders, in the DFT code (24 atoms): 117 s on 8 vCPUs (AMD EPYC).", "CCSD(T) in a triple-zeta basis, and MP2 in a quadruple-zeta one, in the DFT code (34 atoms): 46 s on one H200.", "CCSD(T) in a triple-zeta basis, and MP2 in a quadruple-zeta one, in the DFT code (2 atoms): 3 s on 4 vCPUs (AMD EPYC).", "CCSD(T) in a triple-zeta basis, and MP2 in a quadruple-zeta one, in the DFT code (24 atoms): 574 s on 32 vCPUs (AMD EPYC).", "CCSD(T) in a triple-zeta basis, and MP2 in a quadruple-zeta one, in the DFT code (12 atoms): 17 s on 8 vCPUs (AMD EPYC).", "search for the saddle point, with the learned potential OrbMol-v2 (36 atoms): 2,274 s on 4 vCPUs (AMD EPYC)."]}